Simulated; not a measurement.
{"formula": "Rb2InMoF6", "space_group": "Fm-3m", "property": "orbital make-up of the electronic states", "method": {"name": "r²SCAN+U (U = 2.7 eV on Mo), with Löwdin's projections of the states", "program": "our DFT code", "known_error": "In our tests on eleven compounds of Cr to Ni, VASP's U, which acts on other orbitals than our DFT code's, gave the d states 1 to 9 points more of the valence edge, in one made the lowest empty state another band's, and moved the d states' centre up by up to 0.4 eV and the anion's p down by up to 0.6 in the five where those were compared, while another choice of orbitals often changes a share by 10 to 60% of itself."}, "notes": ["Our DFT code projects the states on free atoms' orbitals, made orthogonal by Löwdin's method, and our own script averages over energy, so counts and shares are approximate.", "A shell's centre is the mean energy of the middle 80% of its filled states, over all its element's atoms, and its marks are the means around their 10% and 90% points. Its count includes its share of the bonds, so a formally empty shell has one too.", "What a shell has below the lowest energy that is counted, as in the 2s bands of N, O and F, is left out, so its count can be short.", "Energies are from the valence-band top, and states are counted down to −12 eV, or −17 for Rb 4p and In 5s. A shell may have gaps between its marks, so its centre is a mean and needn't be a level. Weight in a distant band can pull a mark far out, and the centre too.", "The U lowers the filled states of the shell that it acts on and raises the empty ones, so these figures depend on its size.", "The shares of the highest filled and the lowest empty state are means over any states that are degenerate with them. Those within 0.3 eV can differ, since a flatter band nearby can outweigh that state.", "The rest of the states lies in shells that aren't named, such as most elements' outer s, or in no orbital, as between the atoms. Most metals' empty p shells aren't projected on, so their neighbours' counts and shares take in part of that weight.", "These states are calculated without spin–orbit coupling, which would split In 5p and Rb 4p.", "The remaining notes are on the crystal's structure and ground state.", "The gap in r²SCAN+U may be too narrow, but a U on Mo or W can also open a gap in a crystal that is really a metal.", "r²SCAN+U can choose the wrong magnetic order, or give one to a crystal that really has none."], "caution": "The crystal's structure or ground state is in some doubt; see the notes after the results.", "structure": {"cell": {"a": 9.225}, "sites": [["Rb", "8c", 0.25, 0.25, 0.25], ["In", "4a", 0, 0, 0], ["Mo", "4b", 0.5, 0.5, 0.5], ["F", "24e", 0.2764, 0, 0]], "relaxed_in": "r²SCAN+U (U = 2.7 eV on Mo)", "starting_structure": "a calculated one from the Alexandria database"}, "values": {"filled_shells": {"Rb 4p": {"electrons_per_atom": 6.0, "centre_eV": -10.8, "lower_mark_eV": -10.9, "upper_mark_eV": -10.7}, "In 5s": {"electrons_per_atom": 1.8, "centre_eV": -1.35, "lower_mark_eV": -6.5, "upper_mark_eV": -0.1}, "In 5p": {"electrons_per_atom": 0.5, "centre_eV": -5.37, "lower_mark_eV": -8.4, "upper_mark_eV": -4.0}, "Mo 4d": {"electrons_per_atom": 3.9, "centre_eV": -2.72, "lower_mark_eV": -5.9, "upper_mark_eV": -0.4}, "F 2p": {"electrons_per_atom": 5.7, "centre_eV": -4.62, "lower_mark_eV": -5.9, "upper_mark_eV": -3.6}}, "shares_within_0.3_eV_of_the_valence_band_top_percent": {"In 5s": 66, "F 2p": 21, "Mo 4d": 3, "the rest": 9}, "shares_within_0.3_eV_of_the_conduction_band_bottom_percent": {"In 5p": 47, "Mo 4d": 14, "F 2p": 4, "In 5s": 2, "the rest": 34}, "shares_of_the_highest_filled_state_percent": {"In 5s": 66, "F 2p": 26, "the rest": 8}, "shares_of_the_lowest_empty_state_percent": {"In 5p": 44, "Mo 4d": 16, "F 2p": 4, "In 5s": 2, "the rest": 34}}, "ground_state": {"method": "r²SCAN+U", "program": "our DFT code", "energy_above_hull_meV_per_atom": 78, "magnetic_order": "antiferromagnetic"}, "notes_on_the_results": {"notes": ["The highest energy at which Rb 4p holds most of the states is −10.68 eV, and the next band begins 4.00 eV above that.", "The remaining notes are on the crystal's structure and ground state.", "The lowest calculated mixture of competing phases rests on the fitted energy of Mo, with which that metal's compounds are usually off by 0.1 eV for each of its atoms, and seldom by over 0.3. Alloys and other metal-rich compounds of Mo are left out in r²SCAN+U, and one of them might lower the mixture."]}, "run_times": {"this_property": ["Our DFT code, r²SCAN+U single point with density of states (20 atoms, 5×5×5 k-mesh, 10×10×10 k-mesh for the density of states, spin-polarised): 59 s on 16 vCPUs (Intel Xeon)."]}}